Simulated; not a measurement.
{"formula": "Ho3FeB7", "space_group": "Cmcm", "property": "Bader charges", "method": {"name": "r²SCAN, with Bader's analysis of the density", "program": "our DFT code", "known_error": "In our tests on ten compounds of lanthanides with 4f in the core, our DFT code's charge on the lanthanide was 0.03 to 0.08 e higher than VASP's, and no other element's differed by more."}, "notes": ["Sites are numbered by element in the order of the structure's list, and are given only where an element's atoms differ by 0.05 e or more.", "A Bader charge is not an oxidation state: in a salt it's usually smaller, and in an alloy it also counts how the atoms share the space.", "Our own script averages the atoms' charges, and gives any maximum of the density on a bond between two like atoms of a non-metal or metalloid to those atoms.", "Electrons between the atoms, as in an electride, count as an atom's unless the density has a maximum there.", "The remaining notes are on the crystal's structure and ground state.", "Ho is calculated as trivalent, with its 4f electrons held in the core, so their moment and levels are left out. Its PAW file is pslibrary's, regenerated with an added f projector that was set by agreement with VASP."], "caution": "The crystal's structure or ground state is in some doubt; see the notes after the results.", "structure": {"cell": {"a": 3.393, "b": 15.6, "c": 9.25}, "sites": [["Ho", "4c", 0, 0.2431, 0.25], ["Ho", "8f", 0, 0.1048, 0.5601], ["Fe", "4c", 0, 0.0541, 0.25], ["B", "4c", 0, 0.4591, 0.25], ["B", "8f", 0, 0.2726, 0.5328], ["B", "8f", 0, 0.3701, 0.6532], ["B", "8f", 0, 0.4784, 0.5991]], "relaxed_in": "r²SCAN", "starting_structure": "a calculated one from the Materials Project"}, "values": {"mean_charges_e": {"Ho": 1.54, "Fe": 0.38, "B": -0.71}, "charges_of_unlike_sites_e": {"Ho1": 1.5, "Ho2": 1.55, "B1": -0.94, "B2": -0.84, "B3": -0.57, "B4": -0.61}, "mean_basin_volumes_Å3": {"Ho": 14.2, "Fe": 10.1, "B": 10.0}}, "ground_state": {"method": "r²SCAN", "program": "our DFT code", "energy_above_hull_meV_per_atom": 0, "magnetic_order_without_4f_moments": "ferromagnetic", "kind_of_order_is_decided_in_this_method": false}, "notes_on_the_results": {"notes": ["The remaining notes are on the crystal's structure and ground state.", "The magnetic order is undecided, since the lowest states are too close to rank with confidence. DFT often gives a metal weak moments, outside its 4f shells, that the real one lacks, so this one's may not be real."]}, "run_times": {"this_property": ["Our DFT code, r²SCAN single point with Bader charges (22 atoms, 576 k-points, spin-polarised): 71 s on 16 vCPUs (AMD EPYC)."]}}